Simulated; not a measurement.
{"formula": "Ti3Cu2Zn", "space_group": "P4/mmm", "property": "magnetic moments under pressure", "method": {"name": "r²SCAN, from cells of slightly less and more volume with the shape and atoms relaxed, at 0 K", "program": "dft", "known_error": "In our tests of r²SCAN on three strongly magnetic metals, the net moment's fall with pressure was within 12% of the measured one in two of them, but three times too small in YFe₂, and in 29 crystals whose d ln m/d ln V was 1 or more, another meta-GGA found no magnetic order in half, and typically differed by a factor of two in the rest."}, "notes": ["The remaining notes are on the crystal's structure and ground state.", "r²SCAN can give a metal moments that are too large, or that the real one lacks, and can choose the wrong order."], "values": {"log_moment_slope_with_log_volume": 1.03, "hydrostatic_bulk_modulus_GPa": 130}, "structure": {"cell": {"a": 3.04, "c": 9.57}, "sites": [["Ti", "1a", 0, 0, 0], ["Ti", "2g", 0, 0, 0.3232], ["Cu", "2h", 0.5, 0.5, 0.1655], ["Zn", "1d", 0.5, 0.5, 0.5]], "relaxed_in": "r²SCAN", "starting_structure": "a calculated one from the Alexandria database"}, "ground_state": {"method": "r²SCAN", "program": "dft", "energy_above_hull_meV_per_atom": 50, "magnetic_order": "antiferromagnetic"}, "notes_on_the_results": {"notes": ["With 2% less and more volume (steps of 0.02 in ln V), and the shape and atoms relaxed, in the same magnetic order, the pressure changes by +2.71 and −2.48 GPa, which is a bulk modulus of 130 GPa. Each 1% of volume changes a by 0.29% and c by 0.41%.", "The integral of the spin density's size, which is 0.48 μB per atom, changes by −2.02% when squeezed and by +2.11% when stretched, so d ln m/d ln V is 1.03."]}, "run_times": {"this_property": ["r²SCAN relaxation in a fixed cell, 7 runs (12 atoms, 512 k-points, spin-polarised): from 15 s (1 step) to 27 s (3 steps) on 16 vCPUs (Intel Xeon), summing to 2.4 min."]}}